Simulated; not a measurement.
{"formula": "KTlRhF6", "space_group": "P312", "property": "refractive index and optical absorption", "method": {"name": "r²SCAN by independent particles, moved to HSE06's gap, without excitons, local fields, phonons or spin–orbit coupling", "program": "dft", "known_error": "We have no test on magnets, and in our tests on 54 other crystals with direct gaps over 1.2 eV, it missed the refractive index measured below the gap by 3% on average."}, "notes": ["Spin–orbit coupling, which is left out, may change the gap and this spectrum.", "The onsets share the error of HSE06's gap. In our one test on a magnet of a 4d or 5d metal HSE06's gap was about 2 eV wider than the measured one, and in 44 magnetic insulators of 3d metals it missed by 0.7 eV on average.", "The remaining notes are on the crystal's structure and ground state.", "The magnetic orders were compared without spin–orbit coupling, which is strong on Rh, and can change which is lowest.", "r²SCAN can choose the wrong magnetic order, or give one to a crystal that really has none."], "caution": "Some of these results are doubtful; see the notes after them.", "structure": {"cell": {"a": 6.151, "c": 5.02}, "sites": [["K", "1a", 0, 0, 0], ["Tl", "1d", "1/3", "2/3", 0.5], ["Rh", "1f", "2/3", "1/3", 0.5], ["F", "6l", 0.4024, 0.0729, 0.7152]], "relaxed_in": "r²SCAN", "starting_structure": "a calculated one from the Alexandria database"}, "values": {"refractive_index_at_long_wavelengths": 2.7, "electronic_permittivity": 7.72, "refractive_index_at_589_nm": 0.56, "refractive_index_at_589_nm_by_polarisation": {"across c": 0.04, "along c": 1.62}, "birefringence_at_long_wavelengths": 1.354, "birefringence_at_589_nm": 1.582, "abbe_number": null, "onset_of_direct_absorption_at_1_per_μm_eV": 1.02, "onset_above_band_gap_eV": 0.17, "onset_of_direct_absorption_at_10_per_μm_eV": 1.02, "direct_absorption_at_589_nm_per_μm": null, "efficiency_of_an_ideal_solar_cell_0.5_μm_thick_by_direct_absorption_percent": 9.6}, "ground_state": {"method": "r²SCAN", "program": "dft", "energy_above_hull_meV_per_atom": 66, "magnetic_order": "antiferromagnetic"}, "notes_on_the_results": {"notes": ["Every transition is moved up by 0.61 eV, which makes the least direct gap 1.02 eV, as in HSE06. The band gap in HSE06 is 0.85 eV, and without phonons nothing is absorbed between the two.", "The transition across r²SCAN's least direct gap is weak: its Kane energy 2|p|²/m is 0.04 eV, as a mean over polarisations (0.05 across c and 0.00 along c). No transition at that point up to 3.0 eV higher has a mean Kane energy of 1 eV. But absorption is strong just above that gap, so the transition across the least direct gap doesn't describe the edge.", "Up to 8 eV, the mean ε₂, smoothed by 0.1 eV, has 6 peaks, of which the lowest in energy and the most prominent are 32 at 1.1 eV, 1.4 at 4.3 eV, 4.0 at 7.1 eV and 9.4 at 7.9 eV.", "Light of 589 nm lies above the direct gap, so the index there is the real part of a complex one, which we haven't tested and which can change fast with the wavelength. The mean index rises by 0.6977 from 656 to 486 nm, for an Abbe number of -0.6, which doesn't count, since the crystal absorbs at or near those wavelengths.", "The mean indices, the absorption, its onsets and the efficiency are from n and k averaged over the three principal polarisations, whose permittivities are the eigenvalues of the complex tensor. The electronic permittivity is the mean of those eigenvalues in the static limit, and so needn't be the mean index squared. At 589 nm the three polarisations have indices of 0.04, 0.04 and 1.62, and coefficients 4πk/λ of 14, 14 and 0.02 per μm. Where the polarisations differ much, a real film or powder can be far from their mean, depending on its grains' size and orientation. For the first and second polarisations, ε₁ is negative, and a flat face would reflect 91% of the light, so the coefficient says how fast light dies away inside the crystal, and not how much of a beam is absorbed. No mean absorption is given at that wavelength, since at least one polarisation both absorbs and has a negative ε₁, with a reflectance of over 90%, so its coefficient is no fair measure of its absorption. Strong transitions at lower photon energies push at least one polarisation's ε₁ near or below zero there. Local fields and those transitions' lifetimes would move and weaken that resonance, so the values at this wavelength are only rough.", "Sunlight (AM1.5G) offers 52.3 mA/cm² above the band gap of 0.85 eV, of which a film 500 nm thick on a mirror, with no reflection at its front, absorbs 19.2 by direct transitions. With only the radiative loss of a perfect absorber with that gap, a film's efficiency would be 9.6%. That is as uncertain as the absorption near the edge.", "At photon energies where a polarisation has a negative ε₁ and an ε₂ under 0.05, it reflects light and hardly absorbs it, so its k counts as zero in the absorption, the onsets and the efficiency. That holds for a uniform film, and for these smeared lines, which have no far tails. Lines with tails could absorb much of that light, and so could a film of very fine grains, unless all three ε₁ are negative. Counting that k would raise the efficiency from 9.6 to 19.5%. Part of the solar current comes from photon energies at which a polarisation has a negative ε₁, and a flat face would reflect over 90% of its light. Leaving those k out would lower the efficiency from 9.6 to 7.0%.", "The shift exceeds the gap that it corrects, so the strength of the absorption near the edge is uncertain. Where that absorption is strong, the index is uncertain too, even at long wavelengths. In a magnet one shift for all transitions is crude, and those within an ion's own shell, which colour many such crystals, are missing. With Tl, spin–orbit coupling could lower the edge by anything from almost nothing to about 1.2 eV, and no value from this spectrum is corrected for that. If p, d or f levels of Tl form a band edge, spin–orbit coupling mixes them, which can brighten a weak or forbidden transition, though not one that parity forbids.", "The remaining notes are on the crystal's structure and ground state.", "Without a U, the gap in r²SCAN of a compound with moments on an open d shell can be several times too narrow."]}, "run_times": {"this_property": ["HSE06 single point with band energies (18 atoms, 32 k-points, bands at 2 k-points, spin-polarised): 2.0 min on 16 vCPUs (Intel Xeon).", "PBEsol+U single point (18 atoms, 12 k-points, spin-polarised): 13 s on 4 vCPUs (Intel Xeon).", "HSE06 single point (18 atoms, 32 k-points, spin-polarised): 18 s on 16 vCPUs (AMD EPYC).", "r²SCAN single point with independent-particle optics (18 atoms, 144 k-points, 156 bands, k·p interpolation between the k-points, spin-polarised): 38 s on 16 vCPUs (AMD EPYC).", "r²SCAN single point with independent-particle optics (18 atoms, 144 k-points, 1 k-point for the optics, 32 empty bands, spin-polarised): 21 s on 16 vCPUs (AMD EPYC).", "Together these used 53 vCPU-minutes."]}}